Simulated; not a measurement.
{"formula": "Mg3InSn2", "space_group": "C2/c", "property": "Bader charges", "method": {"name": "r²SCAN, with Bader's analysis of the density", "program": "our DFT code", "known_error": "In our tests on over 100 crystals, our DFT code's and VASP's mean charges of an element differed by 0.01 e in the median, and by about 0.3 e at most, in perchlorates, where our DFT code's match a calculation with all the electrons."}, "notes": ["Sites are numbered by element in the order of the structure's list, and are given only where an element's atoms differ by 0.05 e or more.", "A Bader charge is not an oxidation state: in a salt it's usually smaller, and in an alloy it also counts how the atoms share the space.", "Our own script averages the atoms' charges, and gives any maximum of the density on a bond between two like atoms of a non-metal or metalloid to those atoms.", "Electrons between the atoms, as in an electride, count as an atom's unless the density has a maximum there.", "The values leave out spin–orbit coupling.", "The remaining notes are on the crystal's structure and ground state.", "r²SCAN puts grey tin, the reference for Sn, about 0.1 eV per atom too far below white tin, the metal (against the real difference in Mehl et al., arXiv:2010.07168). So a metal's formation energy can be about 0.1 eV too high for each Sn atom, as our fit to measured intermetallics also finds, with a wide scatter. That changes its energy above the hull only where elemental Sn is a competing phase."], "caution": "The crystal's structure or ground state is in some doubt; see the notes after the results.", "structure": {"cell": {"a": 14.303, "b": 6.071, "c": 6.877, "beta": 103.78}, "sites": [["Mg", "4e", 0, 0.2317, 0.25], ["Mg", "8f", 0.1697, 0.5021, 0.084], ["In", "4e", 0, 0.7179, 0.25], ["Sn", "8f", 0.152, -0.0022, 0.5786]], "relaxed_in": "r²SCAN", "starting_structure": "a calculated one from the Alexandria database"}, "values": {"mean_charges_e": {"Mg": 1.43, "In": -1.1, "Sn": -1.59}, "charges_of_unlike_sites_e": {"Mg1": 1.48, "Mg2": 1.41}, "mean_basin_volumes_Å3": {"Mg": 8.5, "In": 36.1, "Sn": 41.6}}, "ground_state": {"method": "r²SCAN", "program": "our DFT code", "energy_above_hull_meV_per_atom": 125, "magnetic_order": "none"}, "notes_on_the_results": {"notes": ["The remaining notes are on the crystal's structure and ground state.", "Another structure of this formula, one from Alexandria in space group Cmmm, lies 29 meV per atom below the crystal."]}, "run_times": {"this_property": ["Our DFT code, r²SCAN single point with Bader charges (12 atoms, 360 k-points): 22 s on 16 vCPUs (Intel Xeon)."]}}